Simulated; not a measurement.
{"material": "amorphous La₀.₈Ba₀.₂O₁.₄ on SiGe", "family": "amorphous insulators on silicon, germanium and other cubic channels", "design": {"channel": "SiGe", "host": "La", "guest": "Ba", "share": 0.2, "nitrogen": 0}, "what": "one cell of amorphous La₀.₈Ba₀.₂O₁.₄", "formula": "Ba8La32O56", "method": "Quenched from the melt with the learned potential PET-MAD, which also gave the vibrations, and relaxed with its cell in r²SCAN (our DFT code). The gap with vibrations is from one snapshot, so its difference from the gap at rest is noisy. A gap is at Γ. It passes over one filled level for every 20 anions, and up to as many empty ones that are spread over fewer than ten atoms. The optical permittivity is from r²SCAN in VASP.", "check_against_measurements": {"summary": "This method failed its check, against internal photoemission from one group on 12 channels and photoemission from seven groups on silicon. Between channels, a change in the insulator's conduction edge over the channel's valence edge was 0.68 eV off (root mean square), where 0.5 was allowed and predicting no change gives 0.70. A change of insulator was 0.69 eV off for electrons, against 0.64, and 0.87 for holes, against 0.92. Without silica, both were about twice as far off as predicting no change. Against internal photoemission, the conduction edges of insulators other than silica lay 0.5 eV too low on silicon, on average, and 0.5 eV too high on germanium. Barriers for holes were 0.7 eV too high on average, and Al₂O₃'s and HfO₂'s on silicon 0.9 to 2.3 eV too high. Nine of the alloy channels weren't compared, SiGe among them. The channel's gap, which the barrier for electrons subtracts, is unchecked, as are the density, the permittivity and the bonds.", "properties": {}}, "caveats": ["By our own rule, a cell is partly crystallised if its cations' strongest Bragg peak is over half a perfect crystal's. Glassy ones have 0.15 to 0.4 of it, and some lie between.", "The hybrid's gaps of these glasses can miss those of real films by about 2 eV either way. Silica's is 9.9 eV against a measured 8.9 (Afanas'ev and Stesmans, 2000)."], "quench_ps": 13.8, "partly_crystallised": false, "density_g_cm3": 5.572, "optical_permittivity_zz": 3.876, "gap_ev": {"r2scan": 3.227, "hse06": 4.145, "dielectric_dependent_pbe0": 4.945, "dielectric_dependent_pbe0_with_vibrations": 4.68}, "cations": {"Ba": {"anions_around": 5.625, "median_bond_angstrom": 2.713}, "La": {"anions_around": 5.656, "median_bond_angstrom": 2.419}}, "largest_force_left_ev_angstrom": 0.059, "structure_from_learned_potential": {"lattice_angstrom": [[12.409, 0.0, 0.0], [0.0, 12.409, 0.0], [0.0, 0.0, 12.409]], "sites_fractional": [["La", 0.5047, 0.4983, 0.5704], ["O", 0.7893, 0.6676, 0.8508], ["La", 0.0209, 0.2175, 0.4266], ["O", 0.7251, 0.0488, 0.8086], ["O", 0.4805, 0.3087, 0.0173], ["O", 0.7625, 0.2326, 0.0449], ["La", 0.204, 0.7423, 0.5076], ["Ba", 0.0269, 0.731, 0.7757], ["La", 0.2948, 0.2814, 0.5609], ["La", 0.6477, 0.3644, 0.0772], ["La", 0.403, 0.9827, 0.4166], ["La", 0.9397, 0.9657, 0.5975], ["La", 0.0627, 0.2356, 0.7213], ["O", 0.4472, 0.5462, 0.2479], ["O", 0.956, 0.318, 0.5844], ["O", 0.6798, 0.497, 0.6725], ["La", 0.8462, 0.1551, 0.9002], ["O", 0.0798, 0.6276, 0.4181], ["Ba", 0.9572, 0.4548, 0.2535], ["O", 0.7412, 0.7354, 0.2761], ["O", 0.5913, 0.6839, 0.474], ["O", 0.2846, 0.7366, 0.0549], ["O", 0.5109, 0.8732, 0.2936], ["O", 0.8604, 0.2919, 0.361], ["La", 0.7812, 0.3732, 0.529], ["O", 0.9947, 0.095, 0.2849], ["La", 0.0892, 0.3766, 0.0036], ["La", 0.6719, 0.5672, 0.3199], ["O", 0.5707, 0.9362, 0.52], ["La", 0.2769, 0.4296, 0.2948], ["O", 0.708, 0.4811, 0.9428], ["O", 0.9931, 0.0668, 0.7839], ["O", 0.1612, 0.6265, 0.6527], ["O", 0.1351, 0.9677, 0.1197], ["O", 0.3409, 0.8849, 0.5733], ["La", 0.9243, 0.904, 0.1329], ["O", 0.4007, 0.3793, 0.4419], ["O", 0.9561, 0.3178, 0.859], ["O", 0.8369, 0.5556, 0.4231], ["La", 0.0984, 0.9971, 0.933], ["La", 0.8115, 0.638, 0.0455], ["O", 0.7667, 0.9863, 0.2293], ["La", 0.1063, 0.6687, 0.062], ["O", 0.1694, 0.3903, 0.6648], ["Ba", 0.3399, 0.2669, 0.8732], ["O", 0.5838, 0.2241, 0.2243], ["O", 0.2465, 0.4535, 0.9145], ["Ba", 0.5875, 0.0922, 0.6551], ["O", 0.9733, 0.5475, 0.9706], ["O", 0.3703, 0.642, 0.5075], ["La", 0.1429, 0.1518, 0.174], ["O", 0.0771, 0.1058, 0.5659], ["O", 0.2302, 0.9181, 0.8256], ["O", 0.7869, 0.8264, 0.0316], ["O", 0.2924, 0.2846, 0.1951], ["O", 0.1499, 0.3568, 0.4173], ["O", 0.5992, 0.8023, 0.7649], ["La", 0.4387, 0.7009, 0.3446], ["O", 0.321, 0.0625, 0.2617], ["O", 0.9266, 0.0573, 0.0333], ["O", 0.857, 0.8517, 0.4641], ["O", 0.4475, 0.6236, 0.7313], ["La", 0.5464, 0.2606, 0.4025], ["O", 0.1564, 0.5042, 0.1498], ["La", 0.2182, 0.9957, 0.6629], ["La", 0.2961, 0.8957, 0.1701], ["La", 0.2822, 0.5226, 0.7449], ["O", 0.2501, 0.1705, 0.7151], ["Ba", 0.3908, 0.5507, 0.0526], ["La", 0.0552, 0.4928, 0.556], ["O", 0.4267, 0.9812, 0.0541], ["Ba", 0.3986, 0.8337, 0.9033], ["O", 0.2904, 0.8165, 0.3471], ["La", 0.6049, 0.6101, 0.8403], ["Ba", 0.6058, 0.876, 0.1099], ["La", 0.432, 0.1665, 0.136], ["O", 0.0085, 0.2882, 0.1511], ["La", 0.4934, 0.7801, 0.6121], ["O", 0.6742, 0.2224, 0.5352], ["O", 0.6251, 0.4288, 0.4363], ["O", 0.4004, 0.3834, 0.6818], ["O", 0.9614, 0.7044, 0.1748], ["O", 0.7615, 0.4984, 0.1738], ["O", 0.0243, 0.8216, 0.9709], ["La", 0.6913, 0.8885, 0.3761], ["O", 0.8701, 0.842, 0.7055], ["O", 0.4252, 0.1457, 0.5073], ["O", 0.1674, 0.191, 0.9844], ["La", 0.9245, 0.7117, 0.3592], ["La", 0.8536, 0.4761, 0.82], ["Ba", 0.7764, 0.6794, 0.607], ["O", 0.543, 0.6902, 0.9952], ["La", 0.7579, 0.8662, 0.8458], ["O", 0.9297, 0.56, 0.6751], ["O", 0.0882, 0.8645, 0.6069], ["La", 0.8378, 0.1659, 0.2073]]}, "structure_after_r2scan": {"lattice_angstrom": [[12.404, -0.281, -0.441], [-0.281, 12.141, -0.396], [-0.441, -0.396, 12.779]], "sites_fractional": [["La", 0.5028, 0.4964, 0.5609], ["O", 0.7904, 0.6662, 0.8503], ["La", 0.0045, 0.1998, 0.4195], ["O", 0.7832, 0.0576, 0.7789], ["O", 0.4754, 0.3286, 0.0227], ["O", 0.7453, 0.2077, 0.0313], ["La", 0.2008, 0.7362, 0.4983], ["Ba", 0.0483, 0.7279, 0.7756], ["La", 0.2988, 0.2658, 0.5666], ["La", 0.6551, 0.3648, 0.0525], ["La", 0.4116, 0.9785, 0.4435], ["La", 0.9341, 0.965, 0.6234], ["La", 0.0635, 0.2365, 0.7096], ["O", 0.4625, 0.5492, 0.2564], ["O", 0.9494, 0.3077, 0.5732], ["O", 0.6894, 0.4802, 0.663], ["La", 0.8714, 0.1691, 0.914], ["O", 0.059, 0.6218, 0.4135], ["Ba", 0.9623, 0.4527, 0.2514], ["O", 0.7073, 0.733, 0.2994], ["O", 0.5656, 0.6771, 0.5079], ["O", 0.2955, 0.7544, 0.0806], ["O", 0.509, 0.8778, 0.3066], ["O", 0.8579, 0.2988, 0.3484], ["La", 0.7789, 0.3704, 0.5082], ["O", 0.9701, 0.1015, 0.2527], ["La", 0.0864, 0.3997, 0.9924], ["La", 0.6603, 0.5443, 0.3051], ["O", 0.5788, 0.9406, 0.538], ["La", 0.2753, 0.4401, 0.3149], ["O", 0.7116, 0.473, 0.9244], ["O", 0.0415, 0.0535, 0.7747], ["O", 0.1704, 0.6227, 0.6425], ["O", 0.1453, 0.9903, 0.1331], ["O", 0.3431, 0.8769, 0.5878], ["La", 0.9292, 0.9233, 0.1431], ["O", 0.3907, 0.3617, 0.4424], ["O", 0.9571, 0.3267, 0.8415], ["O", 0.824, 0.5536, 0.4213], ["La", 0.1085, 0.988, 0.9404], ["La", 0.8273, 0.6364, 0.0384], ["O", 0.7536, 0.9861, 0.236], ["La", 0.1121, 0.6905, 0.0907], ["O", 0.1701, 0.3848, 0.6462], ["Ba", 0.3263, 0.2641, 0.8845], ["O", 0.601, 0.2423, 0.2172], ["O", 0.2454, 0.4548, 0.9014], ["Ba", 0.6205, 0.1191, 0.6543], ["O", 0.9829, 0.558, 0.9796], ["O", 0.3268, 0.598, 0.4511], ["La", 0.1238, 0.1853, 0.1639], ["O", 0.0755, 0.1045, 0.5598], ["O", 0.2267, 0.897, 0.8311], ["O", 0.7825, 0.8214, 0.0422], ["O", 0.2942, 0.2906, 0.1957], ["O", 0.1223, 0.3415, 0.3794], ["O", 0.6047, 0.8156, 0.8022], ["La", 0.4404, 0.7032, 0.3582], ["O", 0.3945, 0.09, 0.2933], ["O", 0.9223, 0.017, 0.9932], ["O", 0.8451, 0.8549, 0.4761], ["O", 0.4539, 0.6286, 0.7127], ["La", 0.5265, 0.2423, 0.3913], ["O", 0.165, 0.5142, 0.1488], ["La", 0.2118, 0.9852, 0.6774], ["La", 0.3112, 0.9191, 0.1912], ["La", 0.2877, 0.5203, 0.7386], ["O", 0.2544, 0.1709, 0.7153], ["Ba", 0.3801, 0.5376, 0.0665], ["La", 0.0494, 0.4902, 0.5481], ["O", 0.4218, 0.9904, 0.065], ["Ba", 0.3947, 0.8312, 0.9237], ["O", 0.2872, 0.8274, 0.3545], ["La", 0.602, 0.6149, 0.8439], ["Ba", 0.6057, 0.844, 0.1261], ["La", 0.4334, 0.1809, 0.1361], ["O", 0.9886, 0.2994, 0.1084], ["La", 0.5056, 0.7983, 0.642], ["O", 0.6809, 0.2001, 0.4944], ["O", 0.6138, 0.4197, 0.4301], ["O", 0.4025, 0.3885, 0.6784], ["O", 0.9584, 0.7286, 0.1897], ["O", 0.7625, 0.5038, 0.1632], ["O", 0.0312, 0.8109, 0.9794], ["La", 0.6882, 0.9081, 0.3878], ["O", 0.8817, 0.83, 0.7211], ["O", 0.44, 0.1476, 0.5337], ["O", 0.1575, 0.1926, 0.9836], ["La", 0.9046, 0.7151, 0.3639], ["La", 0.8434, 0.4774, 0.7969], ["Ba", 0.775, 0.6753, 0.6041], ["O", 0.5263, 0.6654, 0.9908], ["La", 0.788, 0.8754, 0.8635], ["O", 0.9333, 0.5579, 0.6668], ["O", 0.0824, 0.8552, 0.6006], ["La", 0.7874, 0.1715, 0.2107]]}, "run_times": ["r²SCAN and HSE06 on the channel's crystal in our DFT code (8 atoms): 40 s on 16 vCPUs (AMD EPYC).", "melt, quench and vibrations of the glass with PET-MAD, 6 runs (96 atoms): 1,049 to 1,125 s each on 4 vCPUs (Intel Xeon).", "r²SCAN relaxation of the glass in our DFT code, 6 runs (96 atoms): 147 to 1,349 s each on 16 vCPUs (AMD EPYC, Intel Xeon).", "levels of the glass in our DFT code, once with HSE06 and twice with dielectric-dependent PBE0, 6 runs (96 atoms): 417 to 1,288 s each on 16 vCPUs (AMD EPYC, Intel Xeon).", "melt and quench of the insulator on the channel with PET-MAD, 10 runs (212 atoms): 478 to 1,056 s each on 16 vCPUs (AMD EPYC, Intel Xeon).", "r²SCAN relaxation of the stack in our DFT code, 10 runs (212 atoms): 218 to 585 s each on 16 vCPUs (AMD EPYC, Intel Xeon)."]}